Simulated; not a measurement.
{"formula": "Al(SeH)Se", "space_group": "Pm", "property": "spin–orbit splittings at the band edges", "method": {"name": "r²SCAN with spin–orbit coupling", "program": "dft", "known_error": "In our tests on 11 semiconductors with no atom heavier than tellurium, r²SCAN's split-off energies were typically 5% under the measured ones (in Carrier and Wei, arXiv:cond-mat/0403409), while its gaps are usually too narrow, and its spin splittings have had only one test against measurement (Sakano et al., arXiv:1205.3005)."}, "notes": ["The bands, and so the gap, were made self-consistent with spin–orbit coupling, with no atom moved.", "Coordinates of k are in the reciprocal axes of the conventional cell.", "The remaining notes are on the crystal's structure and ground state.", "The gap in r²SCAN+rVV10 is typically 20 to 30% too narrow, by our tests."], "values": {"r²SCAN_gap_without_the_coupling_eV": 3.35, "r²SCAN_gap_with_the_coupling_eV": 3.29, "valence_top_at": "near k = (0.5, 0.42, 0.5)", "conduction_bottom_at": "near k = (0, 0.04, 0)", "valence_spin_splitting_meV": 78, "valence_spin_splitting_coefficient_α_eV_Å": 0.47, "conduction_spin_splitting_meV": 11, "conduction_spin_splitting_coefficient_α_eV_Å": 0.15}, "structure": {"cell": {"a": 5.387, "b": 6.082, "c": 5.359, "beta": 89.91}, "sites": [["Al", "2c", 0, 0.2499, 0], ["H", "1a", 0.0827, 0, 0.5503], ["H", "1b", 0.4617, 0.5, 0.0444], ["Se", "1a", 0.2715, 0, 0.7614], ["Se", "1a", 0.7739, 0, 0.2484], ["Se", "1b", 0.2642, 0.5, 0.2474], ["Se", "1b", 0.7798, 0.5, 0.7479]], "relaxed_in": "r²SCAN+rVV10", "starting_structure": "a calculated one from the Open Quantum Materials Database"}, "ground_state": {"method": "r²SCAN+rVV10", "program": "dft", "energy_above_hull_meV_per_atom": 12, "magnetic_order": "none"}, "notes_on_the_results": {"notes": ["Without the coupling, neither edge is a threefold level that lies clear of the other bands, so no split-off energy is given.", "Spins at the valence edge: the band's two branches lie 78 meV apart. The edge lies 0.086 Å⁻¹ from the zone-boundary point k = (0.5, 0.5, 0.5), where time reversal makes them meet, and 15 meV higher than the band there. Near that point they part by 2αk, with a linear coefficient α of 0.47 eV Å along [0 1 0], 0.10 roughly along [1 0 −3], and next to nothing at right angles to both. The spins keep mostly to one axis, along [0 0 1]. Their component along it makes up 100% of their squared length, with each direction of k weighted by its splitting squared. But the spin–orbit field that splits the branches keeps less to one axis than the spins do, since they follow it more fully along some axes than along others. The field's share, which is the largest α² over the sum of α² along α's three principal axes, is 95%, and counts as the overall share. Rashba's pattern makes up 47% of the spins' squared length, with the same weights.", "Spins at the conduction edge: the band's two branches lie 11 meV apart. The edge lies 0.043 Å⁻¹ from Γ, where time reversal makes them meet, and 4.4 meV lower than the band there. Near Γ they part by 2αk, with a linear coefficient α of 0.15 eV Å along [0 1 0] and next to nothing across it. The spins keep mostly to one axis, roughly along [2 0 1]. Their component along it makes up 97% of their squared length, with each direction of k weighted by its splitting squared. Rashba's pattern makes up 68% of the spins' squared length, with the same weights."]}, "run_times": {"this_property": ["r²SCAN single point, 2 runs (8 atoms): 6 s (54 k-points) and 10 s (200 k-points) on 4 vCPUs (AMD EPYC).", "r²SCAN single point with band energies, 3 runs (8 atoms, 54 k-points): from 6 s (bands at 9 k-points) to 13 s (bands at 130 k-points) on 4 vCPUs (AMD EPYC), summing to 26 s.", "r²SCAN+SOC single point with band energies (8 atoms, 54 k-points, with a search for the band edges over many further k-points): 14 s on 16 vCPUs (AMD EPYC).", "Together these used 6.5 vCPU-minutes."]}}